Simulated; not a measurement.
{"material": "amorphous SiO₂/largely crystalline HfO₂ with an oxide layer of 75% Sm and 25% Al", "family": "dipole layers between amorphous silica and largely crystalline hafnia", "design": {"dopant": "Sm", "codopant": "Al", "share": 25}, "added_cations_1e14_per_cm2": {"Al": 1.81, "Sm": 5.44}, "method": "Learned potentials made this structure. NEP89 quenched the two films, and PET-MAD relaxed them, and then, with every mass set to 25 u, melted the middle of the stack at 5000 K, held it at 3200 K for 4.5 ps, cooled it to 1400 K in 9 ps and then to 100 K, and relaxed it. r²SCAN in our DFT code at 500 eV (PAW, Γ point, dipole correction) then relaxed it for up to 12 steps, towards 0.12 eV/Å. Atoms tagged 0 stayed where the potentials put them, and those tagged 2 moved as one body. The undoped stacks' and crystalline oxides' values were calculated beforehand in our DFT code, with the same PAW files. A threshold shift is the vacuum step of a blank, which is the same stack with a layer of HfO₂, less this stack's. The learned potential is poor for open 4f shells, so it melted Y in place of Sm, and only the DFT relaxation tells the two apart. There Sm is trivalent, with its 4f electrons held in the core, so their levels are left out of the gap.", "check_against_measurements": "This method missed its check: for six elements, differences between mean shifts were 0.32 V off, where 0.25 was allowed and predicting no change gives 0.44. That supports a large change's direction, and not its size. The other quantities are unchecked. Measured with Al alone, in other stacks: +40 mV for each 10¹⁴/cm² (Suarez-Segovia et al., IEEE Electron Device Letters), and +0.12 V for 0.56 nm of its oxide (Zheng et al., IEEE Transactions on Electron Devices, 2022). No measured shift was compared for Sm.", "limits": "There is no silicon channel, gate metal or fixed charge, and the layer was put at the interface by hand. The potentials have no explicit long-range electrostatics. PET-MAD's energies favour large dipoles more than r²SCAN's do, so it probably exaggerates differences between layers. The slab's free faces can set its gap. The melt's height is fixed by an assumed volume for each oxide, which the added thickness mostly repeats.", "note": "This is one small glass. Its step scatters from glass to glass by 0.6 to 1.2 V, depending on the layer, so only the mean of many is a prediction. A state's shares are as our DFT code divides it among the atoms, and another division would give other shares.", "caution": "Some of these results are doubtful; see the notes after them.", "zero_of_the_shifts": "The blank only adds HfO₂ to HfO₂, which should shift nothing, yet its vacuum step lies 0.26 ± 0.05 V from that of the stack with no layer, for an unknown cause. So the zero of these shifts is unsure by about that much, and those from the blank were mostly more negative than the measured ones.", "threshold_shift_of_all_cells_V": {"mean": -0.41, "standard_error": 0.08, "cells": 128, "mean_from_the_stack_with_no_layer": -0.145}, "r2SCAN": {"vacuum_step_hafnia_less_silica_eV": -0.813, "slab_gap_eV": 4.389, "highest_filled_state_shares": {"Si": 0.0, "O": 0.95, "Hf": 0.02, "Al": 0.01, "Sm": 0.02}, "lowest_empty_state_shares": {"Si": 0.0, "O": 0.4, "Hf": 0.6, "Al": 0.0, "Sm": 0.0}, "threshold_shift_V": -0.966, "largest_force_left_eV_per_angstrom": 0.112, "dopants": {"Al": {"effective_coordination_number": 3.94, "oxygen_bond_angstrom": 1.764, "share_of_its_oxygens_on_Si": 0.25, "share_of_its_oxygens_on_Hf": 0.62}, "Sm": {"effective_coordination_number": 5.34, "oxygen_bond_angstrom": 2.313, "share_of_its_oxygens_on_Si": 0.57, "share_of_its_oxygens_on_Hf": 0.57}}, "Si_O_Si_bridges": 39, "oxygens_on_one_Si": 17, "O_O_bonds": 0}, "structure_from_the_learned_potentials": {"cell_angstrom": [10.5, 10.5, 29.0], "elements": "Si O O Si O O O O O O O O O O Si O O O O Si O Si O Si O O O Si O O Si O Si Si O O O O O Si O O Si Si Si Si Si O O O O O O Si Si O O O Si Si Si Si O O O O O O Si Si O O O O O Hf O O Hf Hf O O O Hf Hf O Hf O Hf O O Hf O O O O O O O O O O Hf Hf O Hf O Hf Hf Hf O O Hf O O O O O O O O Hf O O O O O O Hf O O Hf O Hf Hf O Hf O Hf Hf Hf O O O O Al O Sm Sm O O Al O O Sm O Sm O O Sm Sm O O O", "tags": "01100000110010110111111101010010011001101110101111100110110000110000011012222112121222122211122222122121112111112111221112112121122211112221212211111111111111111111", "positions_angstrom": [[5.218, 5.362, 7.938], [6.954, 5.719, 16.488], [8.437, 3.767, 9.324], [4.324, 3.213, 6.049], [1.137, 1.319, 5.864], [6.629, 0.207, 6.067], [0.399, 10.289, 8.019], [4.559, 6.758, 7.379], [2.081, 2.1, 10.337], [7.442, 1.014, 13.234], [2.836, 3.386, 5.407], [2.194, 7.564, 6.595], [0.723, 8.87, 10.171], [7.838, 1.337, 8.184], [1.131, 2.721, 9.239], [9.5, 6.13, 10.022], [4.456, 1.588, 6.178], [8.769, 8.912, 9.423], [7.414, 7.018, 11.044], [9.84, 4.445, 13.906], [5.472, 5.583, 9.543], [4.698, 9.555, 9.297], [4.368, 10.116, 10.712], [6.068, 3.021, 15.974], [0.028, 6.51, 5.446], [0.432, 0.105, 15.38], [10.154, 7.907, 7.6], [0.172, 9.194, 11.685], [5.563, 3.87, 5.173], [4.366, 4.037, 7.471], [5.961, 5.898, 11.059], [4.326, 9.26, 6.226], [7.028, 4.199, 5.874], [9.649, 4.838, 9.051], [9.754, 7.879, 12.063], [3.38, 8.829, 8.591], [7.637, 2.713, 6.083], [6.016, 8.505, 9.388], [6.453, 8.206, 16.001], [1.472, 2.885, 6.143], [4.853, 6.63, 11.968], [7.24, 9.635, 11.419], [8.101, 0.427, 11.871], [0.607, 7.782, 6.276], [4.328, 7.232, 13.451], [0.201, 0.11, 6.397], [7.39, 8.591, 10.208], [6.62, 4.603, 11.709], [8.837, 3.173, 13.875], [0.942, 4.176, 13.942], [9.658, 10.473, 11.906], [1.792, 2.91, 7.735], [9.182, 0.542, 6.086], [9.083, 6.514, 11.525], [8.606, 2.148, 9.366], [9.522, 5.233, 7.496], [9.713, 5.413, 15.26], [10.19, 1.885, 9.256], [10.381, 8.952, 8.832], [7.81, 1.194, 6.582], [5.103, 0.162, 6.619], [3.623, 8.076, 7.165], [0.578, 4.248, 9.506], [7.946, 1.683, 10.812], [5.194, 0.178, 8.227], [0.514, 9.245, 5.562], [6.644, 5.122, 7.17], [0.252, 3.848, 5.67], [9.777, 5.136, 5.909], [5.763, 6.73, 16.064], [2.763, 6.974, 13.848], [8.309, 4.967, 5.187], [2.56, 2.115, 16.638], [5.468, 8.562, 22.003], [5.469, 5.843, 21.818], [1.972, 7.098, 23.4], [1.97, 5.844, 21.818], [6.123, 2.297, 19.432], [8.703, 6.261, 19.777], [5.466, 1.842, 23.392], [8.937, 5.004, 18.04], [3.716, 0.549, 23.756], [3.693, 9.805, 20.09], [7.217, 9.68, 22.288], [0.218, 4.435, 22.306], [1.966, 3.317, 22.01], [3.856, 8.601, 17.859], [7.215, 2.99, 23.826], [8.965, 1.842, 23.394], [8.968, 3.321, 22.013], [7.559, 2.814, 16.548], [6.554, 2.984, 12.856], [5.19, 1.72, 15.593], [7.217, 8.244, 23.822], [1.962, 0.594, 21.805], [8.972, 5.848, 21.824], [8.965, 0.595, 21.805], [1.97, 8.564, 22.002], [8.672, 2.459, 19.02], [0.216, 2.989, 23.827], [5.466, 0.591, 21.804], [4.558, 8.823, 13.532], [3.718, 4.432, 22.298], [2.052, 0.577, 19.712], [1.652, 10.227, 17.88], [3.352, 3.572, 17.839], [3.72, 8.246, 23.821], [1.8, 5.879, 19.647], [7.106, 3.647, 18.519], [10.378, 3.467, 18.448], [7.331, 4.763, 20.154], [3.364, 4.634, 19.693], [5.469, 7.096, 23.401], [4.604, 6.882, 17.211], [2.323, 7.64, 18.777], [2.942, 0.759, 13.966], [7.215, 0.548, 23.761], [3.721, 5.801, 23.773], [7.327, 10.292, 20.052], [3.56, 1.768, 19.099], [0.568, 1.922, 19.548], [3.719, 9.681, 22.284], [1.478, 4.707, 17.88], [0.169, 4.653, 20.194], [7.219, 5.801, 23.778], [3.703, 9.447, 16.135], [8.969, 8.567, 22.01], [0.285, 9.891, 20.213], [9.187, 0.63, 19.724], [5.468, 3.316, 22.007], [0.226, 5.802, 23.782], [1.965, 1.842, 23.393], [7.534, 7.623, 19.129], [5.386, 0.556, 19.681], [7.564, 9.015, 17.579], [10.408, 2.237, 16.85], [0.22, 9.682, 22.286], [0.213, 0.548, 23.762], [8.971, 7.099, 23.407], [0.374, 8.468, 17.866], [7.218, 4.435, 22.304], [7.523, 10.469, 16.088], [3.716, 2.99, 23.822], [0.223, 8.245, 23.82], [4.732, 2.375, 12.574], [8.676, 6.011, 16.532], [9.332, 9.967, 18.079], [2.119, 9.253, 14.568], [1.698, 5.751, 15.42], [9.285, 5.387, 12.617], [6.029, 3.809, 14.556], [1.212, 1.019, 16.645], [5.575, 9.694, 18.158], [5.36, 3.709, 17.312], [3.07, 0.818, 11.784], [5.22, 6.432, 14.566], [5.533, 10.093, 15.063], [3.296, 4.458, 15.958], [1.502, 9.536, 12.458], [3.412, 2.725, 14.562], [8.983, 1.352, 15.357], [10.482, 7.091, 19.302], [1.284, 7.792, 16.238], [9.101, 7.671, 16.941]]}, "structure_after_r2SCAN": {"cell_angstrom": [10.5, 10.5, 29.0], "elements": "Si O O Si O O O O O O O O O O Si O O O O Si O Si O Si O O O Si O O Si O Si Si O O O O O Si O O Si Si Si Si Si O O O O O O Si Si O O O Si Si Si Si O O O O O O Si Si O O O O O Hf O O Hf Hf O O O Hf Hf O Hf O Hf O O Hf O O O O O O O O O O Hf Hf O Hf O Hf Hf Hf O O Hf O O O O O O O O Hf O O O O O O Hf O O Hf O Hf Hf O Hf O Hf Hf Hf O O O O Al O Sm Sm O O Al O O Sm O Sm O O Sm Sm O O O", "tags": "01100000110010110111111101010010011001101110101111100110110000110000011012222112121222122211122222122121112111112111221112112121122211112221212211111111111111111111", "positions_angstrom": [[5.218, 5.362, 7.938], [7.056, 5.855, 16.444], [8.441, 3.804, 9.318], [4.324, 3.213, 6.049], [1.137, 1.319, 5.864], [6.629, 0.207, 6.067], [0.399, 10.289, 8.019], [4.559, 6.758, 7.379], [2.095, 2.18, 10.324], [7.511, 1.036, 13.202], [2.836, 3.386, 5.407], [2.194, 7.564, 6.595], [0.752, 8.853, 10.146], [7.838, 1.337, 8.184], [1.127, 2.765, 9.233], [9.517, 6.204, 9.969], [4.456, 1.588, 6.178], [8.783, 8.953, 9.401], [7.442, 7.081, 11.007], [9.861, 4.545, 13.824], [5.485, 5.589, 9.532], [4.727, 9.523, 9.269], [4.455, 10.043, 10.702], [6.212, 3.216, 15.923], [0.028, 6.51, 5.446], [0.614, 0.292, 15.32], [10.154, 7.907, 7.6], [0.207, 9.261, 11.64], [5.563, 3.87, 5.173], [4.366, 4.037, 7.471], [6.015, 5.928, 11.026], [4.326, 9.26, 6.226], [7.028, 4.199, 5.874], [9.653, 4.873, 9.051], [9.771, 7.962, 12.036], [3.38, 8.829, 8.591], [7.637, 2.713, 6.083], [6.055, 8.493, 9.308], [6.584, 8.337, 15.944], [1.472, 2.885, 6.143], [4.91, 6.631, 11.946], [7.243, 9.687, 11.362], [8.12, 0.464, 11.819], [0.607, 7.782, 6.276], [4.385, 7.272, 13.406], [0.201, 0.11, 6.397], [7.399, 8.629, 10.165], [6.75, 4.67, 11.644], [8.839, 3.285, 13.737], [0.943, 4.221, 13.865], [9.679, 10.532, 11.804], [1.792, 2.91, 7.735], [9.182, 0.542, 6.086], [9.11, 6.606, 11.468], [8.611, 2.187, 9.34], [9.522, 5.233, 7.496], [9.709, 5.514, 15.161], [10.192, 1.921, 9.226], [10.381, 8.952, 8.832], [7.81, 1.194, 6.582], [5.103, 0.162, 6.619], [3.623, 8.076, 7.165], [0.582, 4.29, 9.502], [7.953, 1.739, 10.79], [5.194, 0.178, 8.227], [0.514, 9.245, 5.562], [6.644, 5.122, 7.17], [0.252, 3.848, 5.67], [9.777, 5.136, 5.909], [5.87, 6.878, 16.036], [2.834, 6.966, 13.783], [8.309, 4.967, 5.187], [2.734, 2.286, 16.582], [5.627, 8.774, 21.923], [5.628, 6.054, 21.738], [2.131, 7.309, 23.32], [2.13, 6.055, 21.738], [6.268, 2.491, 19.373], [8.845, 6.448, 19.707], [5.625, 2.054, 23.312], [9.088, 5.183, 17.971], [3.876, 0.76, 23.676], [3.847, 9.991, 20.008], [7.376, 9.891, 22.209], [0.378, 4.646, 22.226], [2.125, 3.529, 21.93], [4.033, 8.76, 17.871], [7.374, 3.201, 23.746], [9.124, 2.054, 23.314], [9.127, 3.532, 21.933], [7.712, 3.03, 16.473], [6.738, 3.072, 12.816], [5.351, 1.899, 15.583], [7.376, 8.455, 23.742], [2.121, 0.805, 21.725], [9.131, 6.06, 21.745], [9.124, 0.807, 21.726], [2.129, 8.776, 21.922], [8.814, 2.629, 18.935], [0.375, 3.2, 23.748], [5.626, 0.803, 21.724], [4.553, 8.866, 13.431], [3.877, 4.644, 22.219], [2.203, 0.767, 19.639], [1.788, 10.416, 17.816], [3.513, 3.746, 17.8], [3.879, 8.457, 23.741], [1.942, 6.066, 19.586], [7.254, 3.834, 18.459], [10.52, 3.642, 18.406], [7.484, 4.953, 20.082], [3.515, 4.828, 19.638], [5.628, 7.307, 23.321], [4.753, 7.031, 17.216], [2.463, 7.83, 18.742], [3.216, 0.813, 13.988], [7.374, 0.759, 23.681], [3.88, 6.012, 23.693], [7.485, 10.49, 19.982], [3.716, 1.949, 19.04], [0.719, 2.112, 19.498], [3.878, 9.892, 22.205], [1.621, 4.877, 17.825], [0.318, 4.845, 20.124], [7.378, 6.012, 23.699], [3.851, 9.529, 16.133], [9.128, 8.778, 21.931], [0.439, 10.069, 20.12], [9.334, 0.812, 19.645], [5.628, 3.528, 21.927], [0.385, 6.013, 23.702], [2.124, 2.054, 23.313], [7.666, 7.808, 19.093], [5.546, 0.748, 19.614], [7.694, 9.176, 17.513], [10.6, 2.435, 16.804], [0.379, 9.894, 22.207], [0.372, 0.759, 23.682], [9.13, 7.31, 23.327], [0.5, 8.663, 17.85], [7.377, 4.646, 22.224], [7.63, 10.611, 16.046], [3.875, 3.201, 23.742], [0.382, 8.456, 23.741], [4.939, 2.42, 12.481], [8.768, 6.167, 16.477], [9.464, 10.158, 17.989], [2.236, 9.302, 14.541], [1.723, 5.823, 15.433], [9.331, 5.477, 12.54], [6.112, 3.947, 14.468], [1.388, 1.207, 16.583], [5.74, 9.873, 18.108], [5.506, 3.881, 17.269], [3.191, 0.874, 11.751], [5.314, 6.564, 14.546], [5.626, 10.264, 14.917], [3.466, 4.633, 15.94], [1.52, 9.656, 12.409], [3.574, 2.927, 14.447], [9.132, 1.476, 15.296], [10.631, 7.27, 19.252], [1.351, 7.923, 16.232], [9.215, 7.816, 16.892]]}, "notes_on_the_results": {"known_limit": "Where our DFT code holds a lanthanide's 4f shell in the core, it uses pslibrary's PAW files with an added f projector. That projector was set by agreement with VASP, so a repeat in VASP isn't wholly independent. "}, "run_times": ["melt and quench of 2 cells with the learned potential PET-MAD, 64 runs (164 atoms): 2,030 to 4,439 s each on 4 vCPUs (AMD EPYC, Intel Xeon).", "r²SCAN relaxation in our DFT code, 128 runs (164 atoms): 111 to 1,265 s each on 16 vCPUs (AMD EPYC, Intel Xeon).", "HSE06 single point in our DFT code, 4 runs (164 atoms): 467 to 897 s each on 16 vCPUs (AMD EPYC, Intel Xeon)."]}